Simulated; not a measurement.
{"material": "amorphous Hf₈₄Lu₁₆ oxynitride with 50% N", "nominal_atomic_percent": {"Hf": 33.12, "Lu": 6.31, "N": 30.28, "O": 30.28}, "how_its_cells_were_made": "The learned potential PET-MAD-S 1.6 cooled 6 melts of about 100 atoms (starting temperature 4400 to 4500 K) at 97 to 300 K/ps, with its pressure corrected to DFT's, to 45% of their starting temperature, and then to 300 K in a few ps. VASP, in r²SCAN+rVV10 without spin, then relaxed each glass's atoms and volume at 0 K. Springs kept the hot anions from pairing. So fast a quench leaves more disorder than a real glass has, and the composition may really crystallise or unmix.", "cell": "Number 1 of 6. One cell's values scatter about the glass's.", "atoms_in_the_cell": {"Hf": 33, "Lu": 6, "N": 30, "O": 30}, "structure": {"method": "A learned potential's quench, last relaxed in r²SCAN+rVV10 by our DFT code.", "cubic_cell_side_angstrom": 10.866, "positions_angstrom": {"Hf": [[0.12, 3.46, 2.8], [1.02, 6.92, 9.22], [6.59, 4.58, 8.2], [8.55, 10.46, 4.82], [6.69, 9.92, 1.92], [5.05, 4.66, 5.22], [7.76, 7.56, 7.17], [0.13, 1.54, 6.22], [0.93, 0.56, 3.28], [8.89, 2.18, 8.43], [7.05, 2.16, 5.91], [4.93, 1.25, 3.71], [8.88, 7.66, 2.1], [6.9, 0.28, 10.01], [3.92, 9.0, 3.18], [9.43, 0.23, 0.93], [3.5, 3.72, 2.64], [7.2, 7.89, 10.19], [1.01, 3.01, 8.92], [9.08, 4.77, 0.19], [6.11, 10.06, 7.25], [6.65, 7.81, 4.33], [7.7, 2.38, 2.57], [9.76, 5.12, 7.86], [3.23, 10.57, 5.99], [8.27, 5.04, 4.9], [9.77, 9.95, 8.65], [5.75, 3.19, 0.18], [3.72, 5.55, 10.09], [1.18, 6.5, 2.39], [1.37, 9.0, 0.7], [4.38, 8.67, 9.78], [0.4, 8.48, 5.74]], "Lu": [[4.39, 1.98, 8.2], [3.8, 7.38, 6.73], [3.35, 0.98, 0.66], [1.19, 5.02, 5.54], [1.93, 10.58, 8.73], [6.01, 5.98, 1.76]], "N": [[10.46, 5.04, 1.6], [0.27, 3.51, 7.05], [0.04, 0.84, 8.2], [5.26, 6.92, 10.58], [4.82, 4.08, 9.26], [7.33, 0.92, 1.14], [4.91, 2.34, 1.98], [6.29, 6.23, 5.99], [6.93, 3.53, 4.4], [6.98, 0.82, 4.0], [7.22, 9.2, 5.83], [2.43, 8.12, 2.35], [8.96, 0.63, 9.89], [9.72, 1.81, 2.49], [8.9, 1.21, 6.28], [7.8, 6.38, 3.44], [8.41, 9.18, 0.69], [7.68, 9.35, 8.62], [8.13, 9.13, 3.32], [0.61, 10.75, 1.38], [5.91, 9.54, 10.76], [10.0, 3.51, 9.56], [10.82, 10.36, 4.77], [7.71, 6.23, 8.72], [5.64, 8.11, 2.6], [2.08, 9.03, 6.7], [7.34, 4.0, 1.26], [8.17, 3.78, 7.06], [0.43, 8.93, 9.58], [2.95, 9.86, 10.62]], "O": [[0.91, 2.24, 4.44], [0.61, 6.35, 7.26], [0.76, 6.95, 4.47], [9.7, 8.78, 6.94], [5.12, 0.71, 5.91], [4.69, 5.31, 3.38], [5.12, 1.4, 10.2], [9.12, 6.32, 6.27], [10.09, 4.36, 4.39], [10.76, 7.94, 1.91], [2.34, 1.23, 6.85], [1.8, 4.75, 3.33], [3.11, 7.17, 8.79], [4.25, 4.65, 0.94], [5.47, 8.22, 7.92], [6.65, 1.08, 8.01], [2.93, 0.08, 3.99], [1.98, 2.39, 1.99], [5.47, 3.33, 6.79], [1.8, 6.71, 0.26], [4.69, 10.64, 2.24], [3.31, 5.45, 5.97], [7.3, 3.14, 9.54], [4.42, 8.8, 5.16], [7.98, 6.53, 0.64], [2.53, 1.73, 9.59], [3.97, 2.93, 4.44], [10.14, 6.09, 9.64], [1.9, 4.75, 9.29], [4.14, 10.43, 8.05]]}}, "density": {"method": "The volume that VASP's r²SCAN+rVV10 gave after the learned potential's quench.", "known_error": "It was 4% from the measured density (root mean square) in 45 oxide glasses and dense films.", "g_per_cm3": 10.1}, "thermal_conductivity": {"method": "Calculated by the harmonic theory of Allen and Feldman, in r²SCAN+rVV10 without spin, by our plane-wave PAW DFT code. That relaxed the cell's atoms again at its volume, to 0.003 eV/Å, and found its force constants by perturbation theory, at 500 eV and Γ. They were interpolated to 4×4×4 wavevectors, with the long-ranged forces of the Born charges. A mode's diffusivity sums its couplings to the others by the heat flux, and we gave that sum's delta function a Gaussian's standard deviation of 1.1 meV, which is four spacings of the lower half of the modes. The modes have Bose–Einstein statistics, and the structure is frozen at every temperature. Anharmonicity, the long free paths of sound waves, any electrons' heat and a film's interfaces are left out.", "known_error": "It usually reads low, and it failed its check on films. For about 55 bulk oxide glasses at room temperature, it gave a median 0.8 of the measured value, and 0.65 to 1.1 for eight in ten. About a quarter of those were measured as diffusivities, which we multiplied by our own heat capacities. For 19 oxide and nitride films the median was 0.8 too, but that range was 0.5 to 1.6, and it predicted the changes between one laboratory's films no better than assuming none. In–Zn and In–Ga–Zn oxides read 0.45 to 0.75, and no oxide of Hf or Zr could be checked. Other temperatures are nearly unchecked, and the cold values can be much lower still, as Si₃N₄'s was at 100 K.", "at_300_k_w_per_m_k": 0.803, "along_x_y_and_z_at_300_k_w_per_m_k": [0.792, 0.788, 0.829], "by_temperature_w_per_m_k": {"100 K": 0.418, "150 K": 0.556, "200 K": 0.664, "250 K": 0.745, "300 K": 0.803, "400 K": 0.877, "500 K": 0.918, "600 K": 0.943}}, "dielectric_response": {"method": "Perturbation theory in r²SCAN+rVV10 by our DFT code, on a shifted 2×2×2 mesh, with the ions' part from the harmonic modes at Γ. One soft mode can dominate that part in a cell.", "known_error": "These weren't themselves checked against measurements. In 356 oxide cells both constants were a median 2% above those of a method in VASP, whose static constant erred by about 25% against measured oxides. That one was 1.6 to 1.8 times too high for five of nine films with much La or Zr, and only 0.4 to 0.6 of the four highest measured constants, those of Nb₂O₅, SrTa₂O₆, LaLuO₃ and a bismuth borate.", "electronic_dielectric_constant": 5.99, "static_dielectric_constant": 26.5, "mean_born_charges_e": {"Hf": 4.8, "Lu": 3.87, "N": -3.31, "O": -2.74}}, "notes_on_the_results": {"remarks": ["1 of the 6 melts showed Bragg peaks at first, and ended amorphous only when cooled again, faster."]}, "run_times": ["r²SCAN+rVV10 relaxation, perturbation theory with a field and Allen–Feldman sums in our DFT code (99 atoms): 904 s on 16 vCPUs (AMD EPYC)."]}